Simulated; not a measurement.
{"formula": "Na6(SO4)2ClF", "space_group": "Fm-3m", "property": "Seebeck coefficient against doping and temperature", "of": {"carriers": "holes"}, "method": {"name": "Boltzmann equation at a constant relaxation time, on HSE06's bands with spin–orbit coupling, as our own script fitted them to its levels and r²SCAN's", "program": "The DFT code and BoltzTraP2 26.3.1", "known_error": "In our only tests with gaps over 1 eV in r²SCAN, on three oxides and TiCoSb, whose gaps reach 2.2 eV, it fell short of all 14 measured coefficients, typically by a third."}, "notes": ["BoltzTraP2 interpolated the bands from 28 k-points that symmetry leaves distinct, and misses further points near the edges by about 1 meV.", "Each mass is that of one parabolic band with as many holes and the same conductivity or Seebeck coefficient.", "While one sign of carrier conducts, the coefficient depends on how the relaxation time changes with energy, and not on its length. The second set of values has scattering in proportion to the density of states, which in doped crystals missed measurements by more, nearly always falling short, and sometimes had the wrong sign.", "Doping only moves the Fermi level in the static crystal's bands, which is crude at 10²¹ per cm³. Phonon drag and polarons are left out, and whether the crystal can be so doped or so heated isn't calculated.", "The remaining notes are on the crystal's structure and ground state.", "The gap in r²SCAN is typically 20 to 30% too narrow, by our tests."], "caution": "Some of these results are doubtful; see the notes after them.", "values": {"net_doping_per_cm3": [1e+18, 1e+19, 1e+20, 1e+21], "seebeck_coefficient_microvolt_per_K": {"300 K": [912, 713, 515, 318], "600 K": [930, 732, 533, 332], "900 K": [928, 730, 531, 330]}, "seebeck_coefficient_with_scattering_by_density_of_states_microvolt_per_K": {"300 K": [934, 736, 537, 332], "600 K": [906, 708, 509, 306], "900 K": [903, 704, 506, 304]}, "conductivity_over_relaxation_time_1e18_per_ohm_m_s": {"300 K": [0.00048, 0.0048, 0.048, 0.48], "600 K": [0.00066, 0.0066, 0.066, 0.68], "900 K": [0.00069, 0.0069, 0.069, 0.7]}, "fermi_level_below_the_valence_band_top_eV": {"300 K": [-0.22, -0.16, -0.1, -0.04], "600 K": [-0.46, -0.34, -0.22, -0.1], "900 K": [-0.71, -0.53, -0.36, -0.17]}, "conductivity_mass_in_electron_masses": {"300 K": [59, 59, 59, 58], "600 K": [43, 43, 43, 42], "900 K": [41, 41, 41, 40]}, "seebeck_mass_in_electron_masses": {"300 K": [25, 25, 25, 25], "600 K": [15, 15, 15, 14], "900 K": [9.7, 9.7, 9.6, 9.3]}, "highest_power_factor_over_relaxation_time_1e10_W_per_m_K2_s": {"300 K": 4.9, "600 K": 7.5, "900 K": 7.6}, "doping_at_that_power_factor_per_cm3": {"300 K": 1e+21, "600 K": 1e+21, "900 K": 1e+21}, "seebeck_coefficient_at_that_power_factor_microvolt_per_K": {"300 K": 318, "600 K": 332, "900 K": 330}, "gap_of_these_bands_eV": 6.72}, "structure": {"cell": {"a": 10.037}, "sites": [["Na", "24e", 0.2782, 0, 0], ["S", "8c", 0.25, 0.25, 0.25], ["Cl", "4a", 0, 0, 0], ["O", "32f", 0.3353, 0.3353, 0.3353], ["F", "4b", 0.5, 0.5, 0.5]], "relaxed_in": "r²SCAN", "starting_structure": "a measured one from the Crystallography Open Database"}, "ground_state": {"method": "r²SCAN", "program": "dft", "energy_above_hull_meV_per_atom": 0, "magnetic_order": "none"}, "notes_on_the_results": {"notes": ["The holes are so heavy that they may hop rather than move in bands, which the calculation assumes.", "The bands are r²SCAN's, corrected by a fit to HSE06's own levels at 29 k-points. Near the edges the fit misses a point that is left out of it by about 1 meV, on average.", "The bands have a gap of 6.72 eV, against a gap of 5.62 eV in r²SCAN with spin–orbit coupling.", "Within 0.3 eV of their top, the valence bands have maxima at Γ (one valley, shared by 2 bands), at Γ (one valley, 0.02 eV lower), at W (one valley, 0.24 eV lower) and at X (3 valleys, 0.27 eV lower). Valleys with a barrier of under 15 meV between them count as one.", "The highest power factor is sought among the dopings of 10¹⁷ to 10²¹ per cm³ that give the coefficient the carriers' own sign, and leave the Fermi level within 0.5 eV of the gap. At 300, 600 and 900 K it is still rising at one of those limits."]}, "run_times": {"this_property": ["r²SCAN+SOC single point with band energies, 4 runs (18 atoms, 4×4×4 k-mesh): from 7 s (bands at 2 k-points) to 19 s (bands at 42 k-points) on 16 vCPUs (Intel Xeon), summing to 52 s.", "Gaussian-process model of a hybrid's correction to the bands, 3 runs: 1 s each on 4 vCPUs (AMD EPYC), summing to 3 s.", "HSE06+SOC single point with band energies, 2 runs (18 atoms, 16 k-points, light settings): 74 s (bands at 8 k-points) and 2.3 min (bands at 18 k-points) on 16 vCPUs (Intel Xeon).", "BoltzTraP2, band interpolation and Boltzmann transport (18 atoms, 7 bands, 28 irreducible k-points): 4 s on 4 vCPUs (AMD EPYC).", "BoltzTraP2, band interpolation and search for valleys (18 atoms, 7 bands, 28 irreducible k-points): 2 s on 4 vCPUs (AMD EPYC).", "Together these used 71 vCPU-minutes."]}}